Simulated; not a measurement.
{"formula": "BaSO4", "space_group": "Pnma", "property": "band gap", "method": {"name": "HSE06, without phonons or spin–orbit coupling, but for the values that name the coupling", "program": "dft"}, "notes": ["HSE06's band edges were sought on its k-mesh, at points where the ground state's bands lie at or near their edges, and where its own levels pointed to a narrower gap. So a place that symmetry doesn't fix is usually taken from those bands, and is only rough.", "Coordinates of k are in the reciprocal axes of the conventional cell."], "caution": "The crystal's structure or ground state is in some doubt; see the notes after the results.", "values": {"band_gap_eV": 8.12, "gap_type": "indirect", "valence_top_at": "near k = (0, 0, 0.33)", "conduction_bottom_at": "Γ", "least_direct_gap_eV": 8.17, "least_direct_gap_at": "Γ", "band_gap_with_spin_orbit_eV": 8.12}, "structure": {"cell": {"a": 8.906, "b": 5.453, "c": 7.176}, "sites": [["Ba", "4c", 0.1846, 0.25, 0.1577], ["S", "4c", 0.0635, 0.25, 0.6906], ["O", "4c", 0.1852, 0.25, 0.5503], ["O", "4c", 0.4136, 0.25, 0.8942], ["O", "8d", 0.0807, 0.029, 0.8115]], "relaxed_in": "r²SCAN", "starting_structure": "a measured one from the Crystallography Open Database"}, "ground_state": {"method": "r²SCAN", "program": "dft", "energy_above_hull_meV_per_atom": 0, "band_gap_eV": 7.02, "magnetic_order": "none"}, "notes_on_the_results": {"notes": ["At their nearest, the two edges' k-points lie 0.29 Å⁻¹ apart.", "Spin–orbit coupling doesn't change the gap in r²SCAN on this structure, and so is taken not to change HSE06's.", "The remaining notes are on the crystal's structure and ground state.", "Learned potentials relaxed some other structures of this formula and put them higher, and DFT didn't calculate them, so one may still be lower."], "on_the_method": {"known_error": "In our tests on 19 crystals other than halides to which it gave over 6 eV, HSE06 missed the measured gap, mostly an edge of absorption, by 0.65 eV on average, and was usually too narrow."}}, "run_times": {"this_property": ["HSE06 single point with band energies (24 atoms, 16 k-points, bands at 2 k-points): 56 s on 16 vCPUs (AMD EPYC).", "r²SCAN+SOC single point with band energies (24 atoms, 36 k-points, with a search for the band edges): 5.7 min on 16 vCPUs (Intel Xeon).", "Together these used 1.8 vCPU-hours.", "Of these, the runs added for a study of the band edges with spin–orbit coupling used 91 vCPU-minutes."]}}